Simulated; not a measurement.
{"formula": "Y2GeSe", "space_group": "R-3m", "property": "plasma frequency and Fermi velocity", "method": {"name": "r²SCAN+rVV10", "program": "The DFT code and BoltzTraP2 26.3.1", "known_error": "In our tests on 28 metals, its plasma frequencies missed the measured ones by 13% in the median and were mostly too high, most of all in the magnets Fe and FeSn, at 1.7 and 2.6 times the measured."}, "notes": ["BoltzTraP2 interpolated the bands from 1513 irreducible k-points. The sums over the Fermi surface are at 300 K, without spin–orbit coupling. The plasma frequency is Drude's, unscreened. All electrons are taken to have one mean free path λ, which isn't calculated. Correlations that make electrons heavier are left out."], "values": {"plasma_frequency_eV": 2.12, "rms_fermi_velocity_1e5_m_per_s": 5.67, "resistivity_times_mean_free_path_1e-16_ohm_m2": 64.0, "lowest_plasma_frequency_eV": 1.91, "highest_plasma_frequency_eV": 2.21, "resistivity_times_mean_free_path_along_best_axis_1e-16_ohm_m2": 59.1, "resistivity_times_mean_free_path_along_worst_axis_1e-16_ohm_m2": 76.9}, "structure": {"cell": {"a": 4.113, "c": 20.314}, "sites": [["Y", "6c", 0, 0, 0.2547], ["Ge", "3a", 0, 0, 0], ["Se", "3b", 0, 0, 0.5]], "relaxed_in": "r²SCAN+rVV10", "starting_structure": "a calculated one from the Alexandria database"}, "ground_state": {"method": "r²SCAN+rVV10", "program": "dft", "energy_above_hull_meV_per_atom": 19, "magnetic_order": "none"}, "notes_on_the_results": {"notes": ["The plasma frequency is 2.21 eV in the ab plane and 1.91 along c, with a root mean square of 2.12. On their own k-mesh, these sums have 0.13 states per eV and atom at the Fermi level.", "The resistivity times λ is 59.1 × 10⁻¹⁶ Ω m² in the ab plane and 76.9 along c, with a harmonic mean of 64.0.", "The remaining notes are on the crystal's structure and ground state.", "The crystal lies 19 meV per atom above another structure of this formula, one built by analogy with a form of Y₂GeS, in space group I4_1/amd."]}, "run_times": {"this_property": ["r²SCAN+rVV10 single point with band energies, 5 runs (4 atoms, 500 k-points): from 7 s (bands at 98 k-points) to 13 s (bands at 320 k-points) on 4 vCPUs (AMD EPYC), summing to 43 s.", "r²SCAN+rVV10 single point with band energies, 2 runs (4 atoms, 500 k-points): 7 s (bands at 512 k-points) and 11 s (bands at 1,513 k-points) on 16 vCPUs (AMD EPYC).", "BoltzTraP2, band interpolation and Boltzmann transport, 4 runs (4 atoms, 4 bands): from 5 s (98 irreducible k-points) to 14 s (1,513 irreducible k-points) on 4 vCPUs, summing to 30 s.", "Together these used 9.7 vCPU-minutes."]}}